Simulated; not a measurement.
{"formula": "NaBa4Sb3O12", "space_group": "Im-3m", "property": "the electronic and static permittivities, Born charges and optical vibrations at Γ", "method": {"name": "the dielectric response, starting from the crystal as relaxed in r²SCAN+D3", "program": "our DFT code", "run_in": "r²SCAN+D3", "as_run": ["Our DFT code calculated the response to a field and the vibrations at Γ by perturbation theory in r²SCAN+D3, for the relaxed crystal."], "by_quantity": ["birefringence: r²SCAN+D3, of the electrons alone, at long wavelengths; in size", "refractive index: r²SCAN+D3, of the electrons alone, at long wavelengths"], "in_general": "Perturbation theory gives the electronic permittivity and, except in most magnets, the Born charges. Where it can't take the ground state's functional, another stands in. Harmonic vibrations give the ions' part. Against measurements, r²SCAN's electronic permittivity was typically 5% off (HSE06's 2%), at worst 31% high or 66% low, and the top frequency 3%. Across 120 crystals, r²SCAN's static permittivity was typically 4% off below 20, and 21% above. Our DFT code gives the electrons' response and force constants. A repeat uses VASP. Our own scripts take slopes where runs give only forces or Berry phases, impose symmetry and sum rules, find the modes, and apply Gonze and Lee's formulas."}, "notes": ["Our DFT code calculated the response to a field and the vibrations at Γ by perturbation theory in r²SCAN+D3, for the relaxed crystal."], "structure": {"cell": {"a": 8.269}, "sites": [["Na", "2a", 0, 0, 0], ["Ba", "8c", 0.25, 0.25, 0.25], ["Sb", "6b", 0, 0.5, 0.5], ["O", "12d", 0.25, 0, 0.5], ["O", "12e", 0.2718, 0, 0]], "relaxed_in": "r²SCAN+D3", "starting_structure": "a measured one from the Crystallography Open Database"}, "values": {"electronic_permittivity": 3.98, "static_permittivity": 21.4, "refractive_index": 1.995, "birefringence": 0, "lowest_optical_vibration_at_Γ_in_cm⁻¹": 65, "highest_vibration_at_Γ_without_the_longitudinal_shift_in_cm⁻¹": 758, "highest_vibration_at_Γ_with_the_longitudinal_shift_in_cm⁻¹": 782}, "notes_on_the_results": {"notes": ["Electronic permittivity ε∞, with the ions held: 3.98. Well below the gap and above the vibrations, the mean gives a refractive index of 1.995.", "Born charges in e, as means over directions: Na +1.21, Ba +2.75 (principal values +2.35, +2.95 and +2.95), Sb +4.85 (principal values +3.40, +5.57 and +5.57), O1 −2.45 (principal values −3.89, −1.73 and −1.73), O2 −2.01.", "Static permittivity, with the ions free and the cell held: 21.4. Of the 17.4 that the ions add to the mean, 7.75 comes from the vibration at 219 cm⁻¹ (kinetic energy 78% O and 22% Sb), 3.56 from that at 134 cm⁻¹ (54% Ba, 30% Sb and 15% O) and 1.90 from that at 97 cm⁻¹ (87% Ba). The polar vibrations' mean frequency, weighted by what each adds and taken over inverse squares, is 163 cm⁻¹.", "Optical vibrations at Γ, without the longitudinal shift, run from 65 to 758 cm⁻¹, and number 57. The lowest one's kinetic energy is 100% Ba, and the highest one's 84% O and 15% Sb. With the field that a long polar wave brings, the highest frequency in any direction is 782 cm⁻¹."]}, "run_times": {"this_calculation": ["Our DFT code, r²SCAN+D3 DFPT Γ-point phonons, permittivity and Born charges with their ground state (20 atoms, 4×4×4 k-mesh, 4×4×4 k-mesh for the field's response in a reduced basis): 7.8 min on 16 vCPUs (Intel Xeon)."]}}